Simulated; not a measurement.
{"formula": "Ta2O5", "space_group": "C2/c", "property": "point defect", "of": {"defect": "Sc on Ta's site"}, "method": {"name": "HSE06 supercell at one k-point, with the atoms relaxed from where r²SCAN left them after a search in PBEsol, and corrected for its size, with r²SCAN's changes of energy in a larger supercell of 168 atoms", "program": "VASP 6.6.1, with our DFT code for the band gap and the permittivities, and pydefect 0.10.1 for the correction", "known_error": "This sort of defect wasn't checked systematically, but donors' levels deeper than 0.1 eV were 0.3 eV from measured ones on average, and anion vacancies' 0.5 eV; those tests had no larger supercell and no relaxation in the hybrid. This method failed a later check on 3d metals on a host atom's site, though it would have passed without the cases in Ge. It missed 10 of 29 measured levels, and we allowed at most a fifth. With each missed one put at a band edge, it was off by 22% of the gap on average, and a guess of mid-gap by 22%. That leaves out 16 more, which it hadn't settled or hadn't been run for. Of the 14 in hosts other than Ge it missed 1, and was off by 9%, against that guess's 22%."}, "notes": ["Charges from 0 to −2 were calculated, in a supercell of 70 atoms whose images lie 9.7 Å apart. There, at one mean-value k-point, away from Γ, VASP relaxed 28 defect structures with PBEsol, and then, with r²SCAN, the best at each charge that the defect held. A relaxation stops, often at its first step in the second functional, once it is predicted to gain under 4 meV more in the first or 8 meV in the second, and that gain is counted. One that runs out of steps may have up to 50 meV left. The size correction (after Kumagai and Oba) uses a static permittivity of 20 to 47 by axis.", "This Sc has no valence electron left to give once the defect's charge is −2, so at 0 the further holes are on the host's atoms. Only the nearest neighbours are listed, so longer bonds may be left out.", "In such a compound of Ta, HSE06's gap may be too wide as well as too narrow, and the levels' depths err with it.", "The remaining notes are on the crystal's structure and ground state.", "In a wide-gap oxide of Ti, V, Nb, Ta, Mo or W, the gap in r²SCAN is typically 0 to 15% below the measured edge of absorption, by our tests."], "structure": {"cell": {"a": 12.82, "b": 4.867, "c": 5.534, "beta": 103.83}, "sites": [["Ta", "8f", 0.1403, 0.2463, 0.2653], ["O", "4e", 0, 0.1032, 0.25], ["O", "8f", 0.1103, 0.4452, 0.975], ["O", "8f", 0.2049, 0.0707, 0.6276]], "relaxed_in": "r²SCAN", "starting_structure": "a calculated one from the Open Quantum Materials Database"}, "values": {"host_band_gap_eV": 4.7, "stable_charges": [0, -2], "further_charges_may_be_stable": true, "transition_levels": [{"charges": "0/-2", "above_valence_band_eV": 1.15, "below_conduction_band_eV": 3.56}]}, "ground_state": {"method": "r²SCAN", "program": "our DFT code", "energy_above_hull_meV_per_atom": 0, "magnetic_order": "none"}, "notes_on_the_results": {"notes": ["VASP then relaxed the perfect cell and three of the defect's structures in HSE06, on the same lattice. The perfect cell's atoms moved by up to 0.04 Å, which gained 0.08 eV, and the defect's structures were given the same moves beforehand. The valence-band top is the perfect cell's highest level, moved by r²SCAN's step from its k-point to the true top. The gap of 4.70 eV is HSE06's by our DFT code on r²SCAN's structure, plus the 0.01 eV by which relaxing widened it at the cell's k-point. These values leave out spin–orbit coupling, which narrows the ground state's gap by 0.04 eV.", "With r²SCAN, VASP also relaxed the states that are stable or nearly so in a larger supercell, of 168 atoms whose images lie 12.8 Å apart, and corrected them likewise. That changed their energies by +0.03 eV at 0, +0.03 eV at −1 and +0.06 eV at −2. HSE06 wasn't run in that cell, and its energies at those charges are given the same changes.", "As the Fermi level rises through the gap, the defect's charge goes from 0 to −2. (0/−2) lies 1.15 eV above the valence-band top and 3.56 eV below the conduction-band bottom. It takes more than one electron at once, but there the charge −1 lies 0.00 eV higher, so near that a negative U isn't shown. No positive state was found to be stable in the gap.", "Counting from the valence-band top, the study from r²SCAN's energies, in HSE06's gap of 4.69 eV on r²SCAN's structure, has (0/−1) at 0.93 eV; (−1/−2) at 1.15 eV.", "At a charge of −2, it has 6 O at 1.97 to 2.22 Å, where Ta had 6 O at 1.83 to 2.15 Å. At a charge of 0, it has 6 O at 1.95 to 2.25 Å, where Ta had 6 O at 1.83 to 2.15 Å, and one O atom has moved 0.7 Å off its site, and two O have formed a bond of 1.48 Å.", "The defect's own relaxation in HSE06 gained 0.02 eV at 0, 0.01 eV at −1 and 0.02 eV at −2.", "The following capture's numbers are only for information, and aren't settled, since one of its two states isn't counted as stable. At a charge of 0 the defect can capture an electron from the conduction-band bottom, which frees 3.55 eV. The atoms then move, by 7.9 amu^½ Å in mass-weighted distance, and give 3.67 eV to phonons, which is more than that, so it gives off no light. Of that relaxation, 0.23 eV is the correction for the cell's size, mostly for the ions' polarisation beyond it. The motion and its forces are only those within the cell. By the forces that set off that motion, the phonons' mean energy is 20 meV, and so the Huang–Rhys factor is 188. The two states' parabolas cross 0.00 eV up, which is the classical barrier to capture without light. Any error in HSE06's gap passes into these energies. This capture is at the level (0/−1), 1.15 eV above the valence-band top and 3.55 eV below the conduction-band bottom. That isn't among the levels above, since the state at a charge of −1 misses being stable by 0.00 eV where it comes nearest. In that state, with one unpaired electron and 78% of the atoms' spin on one O, it has 6 O at 2.00 to 2.21 Å, where Ta had 6 O at 1.83 to 2.15 Å.", "Where Sc has a partly filled d or f shell, its levels are less sure, since its starting structures and spins come from semilocal functionals, and a hybrid too can misplace such a shell. No run was made at a positive charge, since the search stops where PBEsol shows no level of the defect's own for more holes, so such a state isn't ruled out.", "The functionals r²SCAN, HSE06 and DD-RSH-CAM agree that this defect can turn negative (an acceptor level), but not on its charges: in r²SCAN and DD-RSH-CAM it is stable at a charge of 0, −1 and −2; in HSE06 at 0 and −2. A level counts here however deep it is, and needn't dope the crystal. Further charges may be stable in each. Of the levels that can be compared, (−1/−2) differs most: r²SCAN and DD-RSH-CAM put it 25% and 37% of the way up their gaps, and differ by 12% of the gap. These results aren't independent: each hybrid starts from r²SCAN's structures and spins and tries no other charge, and r²SCAN takes HSE06's band edges.", "Across a series of dopants on Ta's site in this crystal, r²SCAN, HSE06 and DD-RSH-CAM mostly agree on the trend of the levels that all three give as values. Among 12 dopants, 37 pairs of those levels have the same charges and lie at least 5% of the gap apart in some functional, and all three put 31 of these pairs in the same order. That leaves out any level that one of them doesn't settle, on which they may agree less. On whether a dopant can turn positive, negative, both or neither anywhere in the gap, they agree for 11 of the 12 whose stable charges all three give."]}, "run_times": {"this_property": ["Our DFT code, r²SCAN single point (14 atoms, 60 k-points): 4 s on 4 vCPUs (AMD EPYC).", "Our DFT code, HSE06 single point with band energies (14 atoms, 36 k-points, bands at 7 k-points): 61 s on 16 vCPUs (AMD EPYC).", "Our DFT code, r²SCAN single point with band energies (14 atoms, 120 k-points, bands at 4 k-points): 8 s on 4 vCPUs (AMD EPYC).", "Our DFT code, r²SCAN DFPT Γ-point phonons, permittivity and Born charges with their ground state (14 atoms, 60 k-points, further k-points of its own for the field's response): 23 s on 16 vCPUs (AMD EPYC).", "pydefect, finite-size charge corrections, 15 runs: 2 to 3 s each on 4 vCPUs, summing to 36 s.", "Its runs, timed or not, include those on the perfect crystal, and the semilocal search for the defect's structures."]}}